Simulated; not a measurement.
{"formula": "BaAgBi", "space_group": "P6_3/mmc", "property": "phonon spectrum", "method": {"name": "harmonic phonons by finite displacements in r²SCAN+rVV10", "program": "The DFT code for the forces and phonopy 4.13 for the interpolation, with our own scripts for the force constants and sums", "known_error": "In our tests on crystals that r²SCAN makes metals without moments, the entropy at 298 K was typically 2% from the measured one and at worst 13% too low (13 crystals), the highest optical frequency at Γ, without any longitudinal shift, typically 4% and at worst 14% (14), and the zone's boundary wasn't tested."}, "notes": ["The force constants are from frozen waves at 8 distinct wavevectors, on a superlattice that is at least 17 Å across.", "The electrons are smeared by 0.15 eV, which weakens any anomaly that comes from the Fermi surface.", "The sums over the modes are given whether or not the crystal survives to each temperature, and leave out anharmonicity, thermal expansion and the electrons' part.", "The k-points can move a metal's low modes far: in our tests a denser mesh raised one by half in one metal, and made a large imaginary one real in another.", "An instability that the Fermi surface causes between the calculated wavevectors could be missed, as could a weak one to a uniform strain.", "The Debye temperature is that of a Debye spectrum with the same mean frequency, and can lie far from the usual one, which rests on the sound waves.", "The dispersion's lines are in the reciprocal axes of the conventional cell, and run from Γ up to the wave that doubles the primitive cell. A point with * is interpolated, which is least sure for the lowest branches, and can make a real mode imaginary.", "The vibrations are calculated without spin–orbit coupling, which can shift them with such heavy atoms."], "caution": "Some of these results are doubtful; see the notes after them.", "values": {"has_imaginary_modes": false, "highest_frequency_cm-1": 137, "optical_frequencies_at_gamma_cm-1": [38, 48, 48, 54, 58, 66, 66, 80, 80, 86, 111, 126, 126, 128, 128], "frequencies_at_zone_boundary_cm-1": {"M": [30, 46, 47, 50, 55, 60, 68, 70, 73, 74, 83, 90, 92, 104, 115, 122, 130, 133], "A": [30, 30, 30, 30, 40, 40, 50, 50, 75, 75, 75, 75, 108, 108, 127, 127, 127, 127], "L": [42, 42, 48, 48, 54, 54, 69, 69, 75, 75, 84, 84, 100, 100, 118, 118, 132, 132]}, "dispersion_cm-1": {"(ζ, 0, 0)": {"ζ = 0": [0, 0, 0, 38, 48, 48, 54, 58, 66, 66, 80, 80, 86, 111, 126, 126, 128, 128], "ζ = 1/8*": [17, 20, 33, 41, 49, 50, 53, 56, 67, 73, 79, 82, 85, 106, 127, 127, 128, 129], "ζ = 1/4*": [31, 34, 41, 47, 51, 57, 61, 63, 68, 76, 81, 82, 85, 99, 125, 129, 129, 132], "ζ = 3/8*": [33, 43, 43, 50, 53, 58, 69, 69, 71, 77, 82, 87, 88, 97, 121, 126, 130, 133], "ζ = 1/2": [30, 46, 47, 50, 55, 60, 68, 70, 73, 74, 83, 90, 92, 104, 115, 122, 130, 133]}, "(ζ, ζ, 0)": {"ζ = 0": [0, 0, 0, 38, 48, 48, 54, 58, 66, 66, 80, 80, 86, 111, 126, 126, 128, 128], "ζ = 1/6": [34, 39, 40, 47, 52, 57, 63, 70, 71, 76, 80, 83, 85, 97, 124, 125, 131, 134], "ζ = 1/4*": [36, 40, 49, 53, 55, 58, 68, 74, 77, 77, 80, 86, 95, 95, 116, 118, 135, 135], "ζ = 1/3": [37, 37, 52, 55, 59, 59, 71, 74, 74, 81, 83, 83, 100, 100, 110, 110, 134, 137], "ζ = 1/2": [30, 46, 47, 50, 55, 60, 68, 70, 73, 74, 83, 90, 92, 104, 115, 122, 130, 133]}, "(0, 0, ζ)": {"ζ = 0": [0, 0, 0, 38, 48, 48, 54, 58, 66, 66, 80, 80, 86, 111, 126, 126, 128, 128], "ζ = 1/8*": [8, 8, 12, 40, 46, 46, 54, 56, 67, 67, 79, 79, 89, 111, 126, 126, 128, 128], "ζ = 1/4*": [16, 16, 24, 42, 42, 43, 52, 54, 69, 69, 78, 78, 95, 112, 127, 127, 128, 128], "ζ = 3/8*": [23, 23, 33, 37, 37, 47, 47, 52, 72, 72, 77, 77, 102, 112, 127, 127, 127, 127], "ζ = 1/2": [30, 30, 30, 30, 40, 40, 50, 50, 75, 75, 75, 75, 108, 108, 127, 127, 127, 127]}}, "density_of_states": {"bin_width_cm-1": 10, "percent_of_modes": [0, 0, 1, 7, 12, 15, 6, 16, 12, 7, 2, 4, 9, 9]}, "mean_frequency_cm-1": 79, "mean_frequency_by_element_cm-1": {"Ba": 77, "Ag": 85, "Bi": 75}, "debye_temperature_of_the_mean_frequency_K": 151, "widest_gap_cm-1": 0, "zero_point_energy_meV_per_atom": 14.6, "vibrational_free_energy_meV_per_atom": {"50 K": 12, "100 K": 3, "200 K": -33, "298 K": -81, "600 K": -271, "1000 K": -585}, "vibrational_entropy_J_per_K_mol_atoms": {"50 K": 11.7, "100 K": 25.4, "200 K": 41.6, "298 K": 51.4, "600 K": 68.7, "1000 K": 81.4}, "isochoric_heat_capacity_J_per_K_mol_atoms": {"50 K": 16.5, "100 K": 22.2, "200 K": 24.2, "298 K": 24.6, "600 K": 24.9, "1000 K": 24.9}, "isochoric_specific_heat_at_298_K_J_per_g_K": 0.162, "mean_on_site_force_constant_N_per_m": {"Ba": 50, "Ag": 53, "Bi": 85}, "rms_displacement_along_one_axis_at_298_K_Å": {"Ba": 0.111, "Ag": 0.13, "Bi": 0.111}, "rms_displacement_along_one_axis_at_0_K_Å": {"Ba": 0.042, "Ag": 0.047, "Bi": 0.037}, "rms_displacement_by_axis_at_298_K_Å": {"Ba": {"c": 0.108, "perpendicular to c": 0.112}, "Ag": {"c": 0.162, "perpendicular to c": 0.111}, "Bi": {"c": 0.141, "perpendicular to c": 0.093}}}, "measured": ["Measured: Debye temperature 173 K (single crystal, calorimetric, low-temperature Cp/T fit with T^3 and T^5 terms)."], "structure": {"cell": {"a": 4.956, "c": 9.218}, "sites": [["Ba", "2a", 0, 0, 0], ["Ag", "2c", "1/3", "2/3", 0.25], ["Bi", "2d", "1/3", "2/3", 0.75]], "relaxed_in": "r²SCAN+rVV10", "starting_structure": "a measured one from the Crystallography Open Database"}, "ground_state": {"method": "r²SCAN+rVV10", "program": "dft", "energy_above_hull_meV_per_atom": 0, "magnetic_order": "none"}, "notes_on_the_results": {"notes": ["The zone's boundary is listed only where a wave doubles the cell. The softest mode there has 61% of its kinetic energy on Bi, 20% on Ba and 19% on Ag, and moves the atoms mostly along c. Bi moves furthest.", "The spectrum has no gap wider than 6 cm⁻¹.", "It's calculated as a metal, without LO–TO splitting, so if the real crystal has a gap, the top of each band of modes may be too low.", "The remaining notes are on the crystal's structure and ground state.", "The ground state's bands, in r²SCAN+rVV10, touch or overlap only slightly, and that functional can close a real gap."]}, "run_times": {"this_property": ["r²SCAN+rVV10 single point (6 atoms, 648 k-points): 21 s on 4 vCPUs (AMD EPYC).", "r²SCAN+rVV10 single point, 26 runs: from 18 s (6 atoms, 648 k-points) to 6.6 min (36 atoms, 108 k-points) on 16 vCPUs (AMD EPYC), summing to 57 min.", "phonopy, phonon spectrum and thermal properties from given force constants (6 atoms): 2 s on 4 vCPUs (AMD EPYC).", "phonopy, phonon density of states from given force constants (6 atoms): 2 s on 4 vCPUs (AMD EPYC).", "phonopy, phonon dispersion from given force constants (6 atoms): 2 s on 4 vCPUs (AMD EPYC).", "Together these used 15 vCPU-hours."]}}